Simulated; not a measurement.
{"formula": "MoSi2", "space_group": "P6_222", "property": "point defect", "of": {"defect": "In on Si's site"}, "method": {"name": "r²SCAN supercell at one k-point, searched from several starting structures in PBEsol, corrected for its size, and set against HSE06's band edges, with the energies of the states that are stable or nearly so from a larger supercell of 162 atoms", "program": "VASP 6.6.1, with our DFT code for the band edges and the permittivity, and pydefect 0.10.1 for the correction", "known_error": "Twenty-four acceptors' levels were 0.26 eV from measured ones on average, and mostly too deep; formation energies were 0.5 eV off for Schottky and Frenkel pairs, nearly all in halides, and a like calculation of neutral oxygen vacancies was 0.8 eV off; those tests had no larger supercell, with which 21 acceptors' error fell from 0.22 to 0.16 eV."}, "notes": ["Charges from +1 to −1 were calculated, in a supercell of 72 atoms whose images lie 10.3 Å apart. There, at one mean-value k-point, away from Γ, VASP relaxed eight defect structures with PBEsol, and then, with r²SCAN, the best at each charge that the defect held. A relaxation stops, often at its first step in the second functional, once it is predicted to gain under 4 meV more in the first or 8 meV in the second, and that gain is counted. One that runs out of steps may have up to 50 meV left. The size correction (after Kumagai and Oba) uses a static permittivity of 47 to 55 by axis.", "Only the nearest neighbours are listed, so longer bonds may be left out.", "The remaining notes are on the crystal's structure and ground state.", "A real form can lie above another if it is made at high pressure or temperature. DFT can also misrank two forms, as r²SCAN puts rutile above anatase, and hcp Co above bcc.", "In an intermetallic compound, boride, carbide or silicide of a transition metal, the gap in r²SCAN can be too wide as well as too narrow."], "structure": {"cell": {"a": 4.584, "c": 6.576}, "sites": [["Mo", "3c", 0.5, 0, 0], ["Si", "6i", 0.1639, 0.3278, 0]], "relaxed_in": "r²SCAN", "starting_structure": "a calculated one from the Materials Project"}, "values": {"host_band_gap_eV": 0.54, "stable_charges": [0, -1], "transition_levels": [{"charges": "0/-1", "above_valence_band_eV": 0.0, "below_conduction_band_eV": 0.54, "kind": "shallow acceptor"}], "formation_energy_with_fermi_level_at_valence_band_top_eV": {"0": 1.52, "-1": 1.53}, "formation_energy_with_fermi_level_in_mid_gap_eV": 1.26, "growth_for_these_energies": {"favours_the_defect": "most", "chemical_potentials_from_elements_at_0_K_eV": {"In": 0.0, "Si": -0.49}, "in_equilibrium_with": ["elemental In", "solid Mo₅Si₃ from the Materials Project"]}}, "ground_state": {"method": "r²SCAN", "program": "our DFT code", "energy_above_hull_meV_per_atom": 30, "magnetic_order": "none"}, "notes_on_the_results": {"notes": ["Aligned by the mean electrostatic potential, HSE06's valence-band top lies 0.21 eV below r²SCAN's, and its conduction-band bottom 0.17 eV above r²SCAN's, whose gap is 0.16 eV with the supercell's settings. Unless it is said below, a deep level stays put while those edges move, so its depth changes by that edge's shift.", "With r²SCAN, VASP also relaxed the states that are stable or nearly so in a larger supercell, of 162 atoms whose images lie 13.2 Å apart, and corrected them likewise. That changed their energies by 0.00 eV at −1. The results include those changes, while the structures and any other state's energy are the first cell's. Counting from the valence-band top, the first cell alone gave (0/−1) shallow, under 0.01 eV from the valence-band top by a hydrogen-like model.", "The level (0/−1) is shallow: no deeper state of its hole was found by a search that began in PBEsol, and a hydrogen-like model with a calculated band mass of 0.49 free-electron masses binds it by under 0.01 eV.", "At a charge of −1, it has 9 Si at 2.64 to 3.18 Å and 5 Mo at 2.67 to 2.75 Å, where Si had 9 Si at 2.55 to 3.20 Å and 5 Mo at 2.57 to 2.67 Å.", "The remaining notes are on the crystal's structure and ground state.", "The crystal lies 30 meV per atom above another structure of this formula, a measured one (COD 1010282) in space group I4/mmm."]}, "run_times": {"this_property": ["Our DFT code, r²SCAN single point (9 atoms, 100 k-points): 3 s on 4 vCPUs (Intel Xeon 6975P-C).", "Our DFT code, HSE06 single point with band energies (9 atoms, 144 k-points, bands at 1 k-point): 24 s on 16 vCPUs (AMD EPYC).", "Our DFT code, r²SCAN single point with band energies (9 atoms, 245 k-points, bands at 4 k-points): 6 s on 4 vCPUs (AMD EPYC).", "Our DFT code, r²SCAN DFPT Γ-point phonons, permittivity and Born charges with their ground state (9 atoms, 384 k-points, 1,152-point k-mesh for the density and further k-points of its own for the field's response): 2.8 min on 4 vCPUs (Intel Xeon Platinum 8488C).", "pydefect, finite-size charge corrections, 8 runs: 1 to 2 s each on 4 vCPUs, summing to 14 s.", "Its runs, timed or not, include those on the perfect crystal, and any on an element, but not those behind its hull of competing phases."]}}